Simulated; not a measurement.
{"formula": "NaGaGe2O6", "space_group": "C2/c", "property": "Seebeck coefficient against doping and temperature", "of": {"carriers": "electrons"}, "method": {"name": "Boltzmann equation at a constant relaxation time, on HSE06's bands with spin–orbit coupling, as our own script fitted them to its levels and r²SCAN's", "program": "The DFT code and BoltzTraP2 26.3.1", "known_error": "In our only tests with gaps over 1 eV in r²SCAN, on three oxides and TiCoSb, whose gaps reach 2.2 eV, it fell short of all 14 measured coefficients, typically by a third."}, "notes": ["BoltzTraP2 interpolated the bands from 184 k-points that symmetry leaves distinct, and misses further points near the edges by about 2 meV.", "Each mass is that of one parabolic band with as many electrons and the same conductivity or Seebeck coefficient.", "The values without an axis are for grains of all orientations side by side. In so low a symmetry the axes are the conductivity's principal ones, which are found anew at each doping and temperature.", "While one sign of carrier conducts, the coefficient depends on how the relaxation time changes with energy, and not on its length. The second set of values has scattering in proportion to the density of states, which in doped crystals missed measurements by more, nearly always falling short, and sometimes had the wrong sign.", "The highest power factor is sought among the dopings of 10¹⁷ to 10²¹ per cm³ that give the coefficient the carriers' own sign, and leave the Fermi level within 0.5 eV of the gap.", "Doping only moves the Fermi level in the static crystal's bands, which is crude at 10²¹ per cm³. Phonon drag and polarons are left out, and whether the crystal can be so doped or so heated isn't calculated.", "The remaining notes are on the crystal's structure and ground state.", "The gap in r²SCAN is typically 20 to 30% too narrow, by our tests."], "caution": "Some of these results are doubtful; see the notes after them.", "structure": {"cell": {"a": 9.92, "b": 8.81, "c": 5.465, "beta": 107.34}, "sites": [["Na", "4e", 0, 0.1959, 0.25], ["Ga", "4e", 0, 0.593, 0.25], ["Ge", "8f", 0.2116, 0.0962, 0.7734], ["O", "8f", 0.1034, 0.4188, 0.1269], ["O", "8f", 0.1374, 0.0132, 0.9946], ["O", "8f", 0.142, 0.2749, 0.692]], "relaxed_in": "r²SCAN", "starting_structure": "a measured one from the Crystallography Open Database"}, "values": {"net_doping_per_cm3": [1e+18, 1e+19, 1e+20, 1e+21], "seebeck_coefficient_microvolt_per_K": {"300 K": [-356, -170, -48, null], "600 K": [-446, -252, -92, null], "900 K": [-499, -304, -129, null]}, "seebeck_coefficient_with_scattering_by_density_of_states_microvolt_per_K": {"300 K": [-307, -131, -29, null], "600 K": [-397, -206, -60, null], "900 K": [-449, -255, -89, null]}, "seebeck_coefficient_by_axis_microvolt_per_K": {"best conducting": {"300 K": [-356, -170, -48, null], "600 K": [-446, -252, -92, null], "900 K": [-499, -304, -129, null]}, "second": {"300 K": [-356, -170, -48, null], "600 K": [-446, -252, -92, null], "900 K": [-499, -304, -129, null]}, "third": {"300 K": [-356, -170, -49, null], "600 K": [-446, -252, -92, null], "900 K": [-499, -304, -129, null]}}, "conductivity_over_relaxation_time_1e18_per_ohm_m_s": {"300 K": [0.081, 0.8, 7.5, null], "600 K": [0.079, 0.78, 7.4, null], "900 K": [0.077, 0.76, 7.3, null]}, "conductivity_over_relaxation_time_by_axis_1e18_per_ohm_m_s": {"best conducting": {"300 K": [0.086, 0.85, 8.0, null], "600 K": [0.084, 0.83, 7.9, null], "900 K": [0.081, 0.81, 7.8, null]}, "second": {"300 K": [0.079, 0.78, 7.3, null], "600 K": [0.077, 0.76, 7.2, null], "900 K": [0.075, 0.74, 7.1, null]}, "third": {"300 K": [0.078, 0.78, 7.3, null], "600 K": [0.076, 0.76, 7.2, null], "900 K": [0.074, 0.74, 7.1, null]}}, "fermi_level_above_the_conduction_band_bottom_eV": {"300 K": [-0.04, 0.04, 0.22, null], "600 K": [-0.14, -0.01, 0.21, null], "900 K": [-0.26, -0.07, 0.19, null]}, "conductivity_mass_in_electron_masses": {"300 K": [0.35, 0.35, 0.37, null], "600 K": [0.36, 0.36, 0.38, null], "900 K": [0.37, 0.37, 0.39, null]}, "seebeck_mass_in_electron_masses": {"300 K": [0.34, 0.34, 0.35, null], "600 K": [0.34, 0.35, 0.35, null], "900 K": [0.35, 0.35, 0.36, null]}, "highest_power_factor_over_relaxation_time_1e10_W_per_m_K2_s": {"300 K": 2.4, "600 K": 6.7, "900 K": 12}, "doping_at_that_power_factor_per_cm3": {"300 K": 2e+19, "600 K": 5e+19, "900 K": 9e+19}, "seebeck_coefficient_at_that_power_factor_microvolt_per_K": {"300 K": -131, "600 K": -133, "900 K": -134}, "gap_of_these_bands_eV": 4.8}, "ground_state": {"method": "r²SCAN", "program": "dft", "energy_above_hull_meV_per_atom": 0, "magnetic_order": "none"}, "notes_on_the_results": {"notes": ["The bands are r²SCAN's, corrected by a fit to HSE06's own levels at 38 k-points. Near the edges the fit misses a point that is left out of it by about 6 meV, on average.", "The bands have a gap of 4.80 eV, against a gap of 3.66 eV in r²SCAN with spin–orbit coupling.", "Within 0.3 eV of their bottom, the conduction bands have minima at Γ (one valley).", "A null Seebeck coefficient at one doping is where the Fermi level would lie over 0.5 eV beyond the gap, which wasn't calculated."]}, "run_times": {"this_property": ["r²SCAN+SOC single point with band energies, 5 runs (20 atoms, 45 k-points): from 13 s (bands at 8 k-points) to 42 s (bands at 67 k-points) on 16 vCPUs (AMD EPYC), summing to 2.2 min.", "Gaussian-process model of a hybrid's correction to the bands, 3 runs: 1 to 2 s each on 4 vCPUs (Intel Xeon), summing to 5 s.", "HSE06+SOC single point with band energies, 3 runs (20 atoms, 18 k-points, light settings): from 84 s (bands at 9 k-points) to 1.9 min (bands at 12 k-points) on 16 vCPUs (AMD EPYC), summing to 4.9 min.", "BoltzTraP2, band interpolation and Boltzmann transport (20 atoms, 13 bands, 184 irreducible k-points): 5 s on 4 vCPUs (Intel Xeon).", "BoltzTraP2, band interpolation and search for valleys (20 atoms, 13 bands, 184 irreducible k-points): 3 s on 4 vCPUs (Intel Xeon).", "Together these used 1.9 vCPU-hours."]}}